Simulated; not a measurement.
{"formula": "MnAu8In2", "space_group": "C2/m", "property": "relaxed structure and formation energy", "method": {"name": "r²SCAN", "program": "dft", "known_error": "On magnetic metals in our tests, it missed measured formation enthalpies by 0.08 eV per atom and volumes by 2% on average. Its competing phases and elements may have used any of our builds. Put on one zero, their energies agreed within 0.13 meV per atom in nine of ten, but about one magnetic run in fifty ended in another state."}, "notes": ["The values with spin–orbit coupling rest on a further run, with no atom moved and the spins started along c. All the others leave it out.", "The hull is built from a list of measured and predicted phases of these elements, in the same method. Most of those were relaxed by a learned potential and then loosely by DFT, which in a few left the potential's cell as it was.", "In our tests the cohesive energies of 22 transition metals missed by 0.4 eV per atom on average, and a compound carries its elements' errors in proportion.", "The states at the Fermi level are averaged over about 0.1 eV.", "A label such as Au1 counts that element's sites, in the structure's order.", "The formation energy is relative to antiferromagnetic δ-Mn (lower in r²SCAN than its usual form), fcc Au and tetragonal In.", "Our list of phases has no other structure of this formula, so none was compared.", "r²SCAN can give a metal moments that are too large, or that the real one lacks, and can choose the wrong order."], "values": {"formation_energy_eV_per_atom": -0.144, "energy_above_hull_meV_per_atom": 49, "cohesive_energy_eV_per_atom": 3.36, "band_gap_eV": 0.0, "states_at_fermi_level_per_eV_per_atom": 0.29, "unenhanced_sommerfeld_coefficient_mJ_per_K2_per_mol_of_atoms": 0.68, "density_g_per_cm3": 15.51, "volume_Å3_per_atom": 18.1, "magnetic_order": "antiferromagnetic", "kind_of_order_is_decided_in_this_method": true, "net_moment_μB_per_formula_unit": 0.0, "formation_energy_with_spin_orbit_eV_per_atom": -0.144, "band_gap_with_spin_orbit_eV": 0.0, "states_at_fermi_level_with_spin_orbit_per_eV_per_atom": 0.3, "dimensions_of_bonding": 3, "is_polar": false, "nearest_neighbours_Å": {"Mn–Au": 2.78, "Au–In": 2.86, "Au–Au": 2.87}, "neighbours": {"Mn": "8 Au (4 at 2.78, 2 at 2.79 and 2 at 2.81 Å) and 4 In at 3.14 Å [cuboctahedron]", "Au1": "1 Mn at 2.81 Å, 9 Au at 2.87 to 3.14 Å and 2 In at 2.89 Å [cuboctahedron]", "Au2": "1 Mn at 2.79 Å, 3 In (2 at 2.86 and 1 at 3.00 Å) and 8 Au at 2.87 to 3.36 Å", "Au3": "9 Au at 2.88 to 3.14 Å and 3 In (1 at 2.90 and 2 at 2.91 Å) [cuboctahedron]", "Au4": "2 Mn at 2.78 Å, 8 Au at 2.92 to 3.12 Å and 2 In at 2.94 and 2.95 Å [cuboctahedron]", "In": "10 Au at 2.86 to 3.00 Å and 2 Mn at 3.14 Å [cuboctahedron]"}, "lowest_mixture_of_other_formulas": [{"formula": "MnAu4", "space_group": "I4/m", "share_of_atoms": 0.455, "formation_energy_eV_per_atom": -0.199, "structure_is_from": "the Materials Project"}, {"formula": "Au10In3", "space_group": "P6_3/m", "share_of_atoms": 0.338, "formation_energy_eV_per_atom": -0.131, "structure_is_from": "the Materials Project"}, {"formula": "AuIn", "space_group": "Cmcm", "share_of_atoms": 0.208, "formation_energy_eV_per_atom": -0.28, "structure_is_from": "our own calculations"}], "energy_above_that_mixture_meV_per_atom": 49}, "structure": {"cell": {"a": 15.382, "b": 4.225, "c": 6.245, "beta": 101.15}, "sites": [["Mn", "2a", 0, 0, 0], ["Au", "4i", 0.0863, 0, 0.4399], ["Au", "4i", 0.1679, 0, 0.8935], ["Au", "4i", 0.271, 0, 0.3546], ["Au", "4i", 0.4626, 0, 0.2577], ["In", "4i", 0.3541, 0, 0.8136]], "relaxed_in": "r²SCAN", "before_relaxation": {"source": "a calculated one from the Alexandria database", "space_group": "C2/m", "cell": {"a": 15.17, "b": 4.246, "c": 6.484, "beta": 102.69}, "sites": [["Mn", "2a", 0, 0, 0], ["Au", "4i", 0.0878, 0, 0.446], ["Au", "4i", 0.1702, 0, 0.9025], ["Au", "4i", 0.2754, 0, 0.3587], ["Au", "4i", 0.4621, 0, 0.2566], ["In", "4i", 0.3551, 0, 0.8118]]}}, "notes_on_the_results": {"notes": ["DFT reaches this structure both by itself and after a learned potential has taken the relaxation's first steps. No distortion of lower symmetry was looked for, except any that an order of spins or orbitals brings, so the crystal may be unstable against one."]}, "run_times": {"relaxation_and_ground_state": ["The learned potential PET-OMat, first guess at the structure, which DFT may not use (11 atoms): 15 s on 4 vCPUs (AMD EPYC).", "r²SCAN single point, 2 runs (11 atoms, spin-polarised): 29 s (64 k-points) and 31 s (48 k-points) on 4 vCPUs (Intel Xeon).", "r²SCAN single point, 25 runs (spin-polarised): from 6 s (11 atoms, 240 k-points, light settings) to 69 s (22 atoms, 144 k-points, light settings) on 16 vCPUs, summing to 12 min.", "r²SCAN relaxation, 9 runs (spin-polarised): from 20 s (11 atoms, 80 k-points, 3 steps) to 6.2 min (22 atoms, 240 k-points, 7 steps) on 16 vCPUs (Intel Xeon), summing to 17 min.", "r²SCAN single point with band energies (22 atoms, 224 k-points, bands at 191 k-points, spin-polarised): 2.6 min on 16 vCPUs (Intel Xeon).", "r²SCAN single point with density of states (22 atoms, 70 k-points, 560-point k-mesh for the density of states, spin-polarised): 64 s on 16 vCPUs (Intel Xeon).", "r²SCAN+SOC single point with density of states (22 atoms, 70 k-points, 560-point k-mesh for the density of states): 2.2 min on 16 vCPUs (AMD EPYC).", "Together these used 9.4 vCPU-hours."]}}